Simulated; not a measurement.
{"formula": "Ba2YCoO5", "space_group": "P2_1", "property": "magnetic ordering temperature, exchange couplings and magnons", "method": {"name": "r²SCAN linear response, with a classical Monte Carlo", "program": "The DFT code and UppASD 6.0.2", "known_error": "On insulators it came within a fifth of the measured ordering temperature for 10 of 16 in our first test, but within a quarter for only 3 of 11 in a second, where it gave 0.5 to 5 times the measured one."}, "notes": ["The spins are turned slightly, with all the electrons free to relax, and the energy is mapped on E = −Σ J e·e over pairs of unit vectors, so a positive J favours parallel spins.", "The magnons are from linear spin-wave theory without anisotropy.", "The response is on a k-mesh of 32 points, with 372 empty bands and a smearing of 0.05 eV.", "The response leaves out the U with which the crystal was relaxed.", "The Curie–Weiss temperature is much rougher than an ordering temperature, and can have the wrong sign where couplings compete.", "A coupling's neighbours are the number of such pairs that an atom of its first site has, on average.", "With the same couplings, quantum spins S would have mean-field and Curie–Weiss temperatures (S + 1)/S times as large as these classical ones.", "An element's sites are numbered as they come in the structure.", "The remaining notes are on the crystal's structure and ground state.", "In our tests on oxides, the gap in r²SCAN with a U missed measured ones by 0.5 eV on average, and was about as often too wide as too narrow.", "r²SCAN+U can choose the wrong magnetic order, or give one to a crystal that really has none.", "With a U, an order of the d orbitals can distort a crystal far more than it really does."], "caution": "Some of these results are doubtful; see the notes after them.", "structure": {"cell": {"a": 3.513, "b": 11.139, "c": 7.743, "beta": 102.74}, "sites": [["Ba", "2a", 0.1046, 0, 0.2245], ["Ba", "2a", 0.1363, 0.3528, 0.2748], ["Y", "2a", 0.2123, 0.6513, 0.4019], ["Co", "2a", 0.4313, 0.2431, 0.9103], ["O", "2a", 0.0422, 0.6699, 0.0826], ["O", "2a", 0.2853, 0.0224, 0.5847], ["O", "2a", 0.3198, 0.2849, 0.6563], ["O", "2a", 0.348, 0.6725, 0.6861], ["O", "2a", 0.4832, 0.8877, 0.9928]], "relaxed_in": "r²SCAN+U (U = 2.3 eV on Co)", "starting_structure": "a calculated one from the Alexandria database"}, "values": {"neel_temperature_K": 70, "mean_field_temperature_K": 293, "curie_weiss_temperature_K": -279, "model_keeps_the_order": true, "magnon_bandwidth_meV": 41, "fastest_magnon_speed_km_per_s": 21, "slowest_magnon_speed_km_per_s": 3.5, "mean_spins_with_what_they_induce_μB": {"Co": 3.83}, "chief_couplings": [{"pair": "Co–Co", "distance_Å": 3.51, "neighbours": 2, "spins": "opposed", "J_meV": -36.0}, {"pair": "Co–Co", "distance_Å": 5.73, "neighbours": 2, "spins": "parallel", "J_meV": 0.46}, {"pair": "Co–Co", "distance_Å": 7.03, "neighbours": 2, "spins": "parallel", "J_meV": 0.5}, {"pair": "Co–Co", "distance_Å": 7.77, "neighbours": 2, "spins": "opposed", "J_meV": -0.35}]}, "ground_state": {"method": "r²SCAN+U", "program": "dft", "energy_above_hull_meV_per_atom": 77, "magnetic_order": "antiferromagnetic"}, "notes_on_the_results": {"notes": ["In this calculation it is an insulator. The moments on O1 (0.11 μB), O3 (0.18 μB) and O5 (0.34 μB) count as induced, and not as spins.", "All of one atom's couplings add up to: Co +75.8 meV. In such a sum each counts as positive where it favours this order. The model fades them out between 7 and 14 Å, and each sum is of the faded ones, though the chief couplings are given whole. In the model, parallel spins lie 74 meV per spin above this order, with the structure held.", "In the model this order is stable against every small turn, so no spiral, canting or other order lies lower.", "In one direction its order has next to no stiffness, since its layers or chains are hardly coupled or since couplings cancel, and a lone layer or chain of such spins never quite orders. So the Monte Carlo's figure is only an estimate: the temperature at which the order spreads across the finite sample that was simulated, or across one of its layers. Whether and where the real crystal orders would depend on its anisotropy and on quantum fluctuations, which are left out.", "The remaining notes are on the crystal's structure and ground state.", "The crystal's relaxation began in space group Cmc2_1 with 18 atoms in the primitive cell, and didn't keep that symmetry.", "Another structure of this formula, one from the Materials Project in space group P2_1/c, lies 76 meV per atom below the crystal."]}, "run_times": {"this_property": ["r²SCAN single point (36 atoms, 36 k-points, spin-polarised, light settings): 56 s on 16 vCPUs (AMD EPYC).", "r²SCAN single point with exchange couplings (36 atoms, 32 k-points, spin-polarised): 11 min on 16 vCPUs (AMD EPYC).", "UppASD, classical Heisenberg Monte Carlo temperature scan with the model's ground state and spin waves (4 spins and 148 couplings per cell, supercells of some thousands of spins): 25 s on 16 vCPUs (AMD EPYC).", "Together these used 3.3 vCPU-hours."]}}